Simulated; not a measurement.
{"formula": "Mo2Se3S", "space_group": "P-6m2", "property": "dielectric response", "method": {"name": "r²SCAN perturbation theory for the field, and r²SCAN+rVV10 finite displacements for the vibrations, at 0 K", "program": "dft"}, "notes": ["In our tests on crystals that have gaps under 1.5 eV and no Pb or Bi, the electronic permittivity was up to 40% off.", "The indices and the reflectance, at normal incidence, hold well below the gap and above the vibrations, and the polarisability is by Clausius and Mossotti's relation. A single permittivity is a mean over directions, and the single index and the reflectance follow from the mean electronic permittivity. The principal indices are listed lowest first, and the birefringence is their spread.", "Tensors have x along a and y in the plane of a and b, and a Born tensor is that of the atom at its site's listed position, with a row for each direction of the field. An element's sites are numbered in the structure's order.", "The listed frequencies are harmonic, at Γ and transverse, with each degenerate set given once. Stability away from Γ wasn't calculated.", "The static permittivity is for a cell that keeps its shape, so it leaves out any part from a piezoelectric strain."], "caution": "Some of these results are doubtful; see the notes after them.", "values": {"static_permittivity": 13.0, "electronic_permittivity": 12.7, "ionic_permittivity": 0.26, "refractive_index": 3.56, "principal_refractive_indices": [2.563, 3.971, 3.971], "birefringence": 1.409, "reflectance_below_the_gap": 0.316, "electronic_polarisability_Å3_per_formula_unit": 22.8, "static_permittivity_tensor": [[16.1, 0, 0], [0, 16.1, 0], [0, 0, 6.63]], "electronic_permittivity_tensor": [[15.8, 0, 0], [0, 15.8, 0], [0, 0, 6.57]], "born_charges_e": [{"site": "Mo1", "mean": -0.73, "tensor": [[-0.75, 0, 0], [0, -0.75, 0], [0, 0, -0.69]]}, {"site": "Mo2", "mean": -1.34, "tensor": [[-1.66, 0, 0], [0, -1.66, 0], [0, 0, -0.71]]}, {"site": "Mo3", "mean": -1.35, "tensor": [[-1.66, 0, 0], [0, -1.66, 0], [0, 0, -0.72]]}, {"site": "Se1", "mean": 0.66, "tensor": [[0.83, 0, 0], [0, 0.83, 0], [0, 0, 0.32]]}, {"site": "Se2", "mean": 0.67, "tensor": [[0.83, 0, 0], [0, 0.83, 0], [0, 0, 0.36]]}, {"site": "Se3", "mean": 0.67, "tensor": [[0.83, 0, 0], [0, 0.83, 0], [0, 0, 0.36]]}, {"site": "S", "mean": 0.38}], "infrared_active_frequencies_cm-1": [19, 27, 34, 47, 170, 246, 290, 290, 356, 358, 365, 455], "permittivity_that_each_adds": [0.0, 0.0, 0.0, 0.0, 0.0, 0.0, 0.01, 0.21, 0.01, 0.0, 0.02, 0.0], "other_optical_frequencies_cm-1": [17, 31, 170, 171, 245, 248, 274, 290, 358, 407], "highest_polar_longitudinal_frequency_cm-1": 455}, "structure": {"cell": {"a": 3.27, "c": 25.868}, "sites": [["Mo", "1a", 0, 0, 0], ["Mo", "1b", 0, 0, 0.5], ["Mo", "2h", "1/3", "2/3", 0.2456], ["Se", "2g", 0, 0, 0.1811], ["Se", "2g", 0, 0, 0.3102], ["Se", "2h", "1/3", "2/3", 0.4355], ["S", "2h", "1/3", "2/3", 0.059]], "relaxed_in": "r²SCAN+rVV10", "starting_structure": "a calculated one from the Alexandria database"}, "ground_state": {"method": "r²SCAN+rVV10", "program": "dft", "energy_above_hull_meV_per_atom": 9, "magnetic_order": "none"}, "notes_on_the_results": {"notes": ["The least direct gap is only 0.68 eV in r²SCAN, whose gaps are usually too narrow, so the electronic permittivity and the figures that follow from it may be too large. In our tests r²SCAN's ε∞ was 7% above measurement in GaAs, but 29% in Cu₂O, whose band edge has d states.", "Of the 0.26 that the ions add to the mean permittivity, 0.21 comes from the vibration at 290 cm⁻¹ (kinetic energy 62% Mo and 38% Se). The polar vibrations' mean frequency, weighted by what each adds and taken over inverse squares, is 297 cm⁻¹. That leaves out those under 290 cm⁻¹, which together add under 0.01.", "The lowest optical vibration's kinetic energy is 62% Se and 38% Mo, and the highest one's 60% S and 40% Mo.", "The lowest frequency is too near zero to tell whether the crystal would distort, since for such a vibration a real one under 20 cm⁻¹ can't be told from an imaginary one.", "The remaining notes are on the crystal's structure and ground state.", "The crystal's relaxation began in space group P3m1 with 12 atoms in the primitive cell, and ended within 0.03 Å of the higher symmetry of space group P-6m2.", "In r²SCAN+rVV10, a gap as narrow as this crystal's is often half the real one, or less."], "on_the_method": {"known_error": "In our tests against measurements, in r²SCAN, electronic permittivities over 5, in transition metals' compounds, were typically 16% too high (12 crystals), and static ones under 20 in those compounds were 13% off (10, mostly measured at room temperature)."}}, "run_times": {"this_property": ["r²SCAN+rVV10 finite-difference Γ-point phonons with their ground state (12 atoms, 288 k-points): 3.1 min on 16 vCPUs (AMD EPYC).", "r²SCAN DFPT permittivity and Born charges with their ground state (12 atoms, 288 k-points, 288-point k-mesh for the density and further k-points of its own for the field's response): 52 s on 16 vCPUs (AMD EPYC).", "Together these used 64 vCPU-minutes."]}}